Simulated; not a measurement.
{"formula": "Cs2AgBiBr6", "space_group": "Fm-3m", "property": "each d shell's own U and V, and the gap and moments with them", "method": {"name": "linear response for U and V, starting from the crystal as relaxed in r²SCAN+rVV10", "program": "dft", "settings": {"element": "Ag"}, "run_in": "PBEsol+U+V", "as_run": ["Linear response in the DFT code, in PBEsol, gives this crystal no U. Ag has a full d shell, with every orbital at least 98% filled, and a full shell barely responds to a shift of its levels, so that a U from it would mean nothing."], "in_general": "U, the repulsion within a d shell, and V, that with the ligands' p shells, come from their occupations' response to shifted levels, self-consistently in PBEsol, on the ground state's structure and magnetic order. A U belongs to its functional and orbitals, here the 2+ ions'. Gaps missed measured ones by 0.7 eV on average. A 3d oxide's valence top can be falsely O p, as in LiCoO₂. The DFT code calculates the states, their responses and each U and V. Our own scripts take means, gaps and orbitals' shares from its outputs, and the middle of any V that it gives only as a range."}, "structure": {"cell": {"a": 11.236}, "sites": [["Cs", "8c", 0.25, 0.25, 0.25], ["Ag", "4a", 0, 0, 0], ["Bi", "4b", 0.5, 0.5, 0.5], ["Br", "24e", 0.2472, 0, 0]], "relaxed_in": "r²SCAN+rVV10", "starting_structure": "a calculated one from the Materials Project"}, "values": {"mean_U_by_linear_response_in_eV": null, "mean_V_to_the_ligands_by_linear_response_in_eV": null, "band_gap_by_PBEsol+U+V_in_eV": null, "largest_moment_of_an_atom_by_PBEsol+U+V_in_μB": null, "d_share_of_the_valence-band_top_by_PBEsol+U+V_in_%": null}, "notes_on_the_results": {"notes": ["Linear response in the DFT code, in PBEsol, gives this crystal no U. Ag has a full d shell, with every orbital at least 98% filled, and a full shell barely responds to a shift of its levels, so that a U from it would mean nothing."]}, "run_times": {"this_calculation": ["PBEsol+U+V ground state (10 atoms, 2×2×2 k-mesh): 9 s on 4 vCPUs (Intel Xeon)."]}}